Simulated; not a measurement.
{"formula": "Li2AgNpCl8", "space_group": "P-1", "property": "magnetic ground state among collinear orders", "method": {"name": "r²SCAN+U (U = 1 eV on Np)", "program": "dft", "known_error": "Our tests don't give its error for the magnetic order of a compound of Np or Pu, and it can choose the wrong order, or give one to a crystal that really has none."}, "notes": ["The moments are spins alone, and a site's is that within a sphere whose radius is about 0.4 of its atom's shortest bond.", "A label such as Cl1 counts that element's sites, in the structure's order.", "The values with spin–orbit coupling rest on a further run, with no atom moved and the spins started along c. All the others leave it out. A small change in an actinide's spin doesn't show that the coupling matters little.", "The moments on neptunium are the spins alone, without the orbital moment, which opposes the spin and is usually as large or larger. The real moments on neptunium, and their order, may be quite different, or they may vanish."], "caution": "Some of these results are doubtful; see the notes after them.", "structure": {"cell": {"a": 6.484, "b": 6.96, "c": 8.065, "alpha": 70.09, "beta": 85.29, "gamma": 69.66}, "sites": [["Li", "2i", 0.4155, 0.3673, 0.1819], ["Ag", "1a", 0, 0, 0], ["Np", "1b", 0, 0, 0.5], ["Cl", "2i", 0.0836, 0.2058, 0.6966], ["Cl", "2i", 0.0886, 0.273, 0.2111], ["Cl", "2i", 0.3776, 0.7435, 0.0484], ["Cl", "2i", 0.4079, 0.7545, 0.5383]], "relaxed_in": "r²SCAN+U (U = 1 eV on Np)", "starting_structure": "a calculated one from the Alexandria database"}, "values": {"magnetic_order": "ferrimagnetic", "kind_of_order_is_decided_in_this_method": false, "net_moment_μB_per_formula_unit": 2.0, "magnetisation_T": 0.073, "site_moments_μB": {"Ag": -0.38, "Np": 2.85, "Cl1": -0.14, "Cl3": -0.12}, "with_spin_orbit": {"sizes_of_spin_moments_μB": {"Ag": 0.38, "Np": 2.7}, "net_spin_moment_μB_per_formula_unit": 1.88}, "without_it_on_the_same_k_points": {"sizes_of_spin_moments_μB": {"Ag": 0.38, "Np": 2.85}, "net_spin_moment_μB_per_formula_unit": 2.0}, "list_of_orders": [{"order": "spins opposed in all of the Ag–Np pairs at 4.03 Å, all of the Ag–Ag pairs at 6.48 Å, none of the Ag–Np pairs at 6.75 Å and all of the Ag–Ag pairs at 6.96 Å", "energy_meV_per_magnetic_atom": -0.3}, {"order": "the ground state's order (spins opposed in all of the Ag–Np pairs at 4.03 Å, none of the Ag–Ag pairs at 6.48 Å, all of the Ag–Np pairs at 6.75 Å and none of the Ag–Ag pairs at 6.96 Å)", "energy_meV_per_magnetic_atom": 0}, {"order": "spins opposed in all of the Ag–Np pairs at 4.03 Å, none of the Ag–Ag pairs at 6.48 Å, none of the Ag–Np pairs at 6.75 Å and all of the Ag–Ag pairs at 6.96 Å", "energy_meV_per_magnetic_atom": 0.5}]}, "ground_state": {"method": "r²SCAN+U", "program": "dft", "energy_above_hull_meV_per_atom": 21}, "notes_on_the_results": {"notes": ["By their coarse meshes of k-points, the list's energies can be several meV off.", "The magnetic order is undecided, since the lowest states are too close to rank with confidence. One of them has opposed spins and no net moment, and the values are for another.", "No state is clearly lower than this one, of those found from 18 collinear starts. The list's distances and energies, per Np, are from rougher runs with fewer k-points, on the structure relaxed from parallel spins. With the two compared states relaxed and with the full k-points, the lowest of them lies 0.3 meV per Np below this state, which is too little to count. Some spins of a parallel start turned over by themselves, so there is no relaxed parallel state to compare with. The list leaves out further states, from +0.8 up.", "The electrons with a U may settle in several states, and this is the lowest that a search found in this cell.", "The crystal has moments on Ag, which has no U, and in our tests on such compounds the gap in r²SCAN+U was typically a third of HSE06's."]}}